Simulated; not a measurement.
{"formula": "SrCrF5", "space_group": "P2_12_12_1", "property": "orbital make-up of the electronic states", "method": {"name": "r²SCAN+U (U = 1 eV on Cr), with Löwdin's projections of the states", "program": "our DFT code", "known_error": "In our tests on eleven compounds of Cr to Ni, VASP's U, which acts on other orbitals than our DFT code's, gave the d states 1 to 9 points more of the valence edge, in one made the lowest empty state another band's, and moved the d states' centre up by up to 0.4 eV and the anion's p down by up to 0.6 in the five where those were compared, while another choice of orbitals often changes a share by 10 to 60% of itself."}, "notes": ["Our DFT code projects the states on free atoms' orbitals, made orthogonal by Löwdin's method, and our own script averages over energy, so counts and shares are approximate.", "A shell's centre is the mean energy of the middle 80% of its filled states, over all its element's atoms, and its marks are the means around their 10% and 90% points. Its count includes its share of the bonds, so a formally empty shell has one too.", "What a shell has below the lowest energy that is counted, as in the 2s bands of N, O and F, is left out, so its count can be short.", "Energies are from the valence-band top, and states are counted down to −12 eV. A shell may have gaps between its marks, so its centre is a mean and needn't be a level. Weight in a distant band can pull a mark far out, and the centre too.", "The U lowers the filled states of the shell that it acts on and raises the empty ones, so these figures depend on its size.", "The shares of the highest filled and the lowest empty state are means over any states that are degenerate with them. Those within 0.3 eV can differ, since a flatter band nearby can outweigh that state.", "The rest of the states lies in shells that aren't named, such as most elements' outer s, or in no orbital, as between the atoms. Most metals' empty p shells aren't projected on, so their neighbours' counts and shares take in part of that weight.", "The empty d shell of Sr is projected on for the shares, and not for the counts.", "The d shell of Sr is wide enough to take in part of the neighbours' states, so its weight in the filled states can be too high.", "The remaining notes are on the crystal's structure and ground state.", "In our tests on five chlorides and bromides, the gap in r²SCAN with a U was up to 1.5 eV too narrow. We have tested no fluoride, whose gap may be several eV too narrow.", "r²SCAN+U can choose the wrong magnetic order, or give one to a crystal that really has none."], "caution": "The crystal's structure or ground state is in some doubt; see the notes after the results.", "structure": {"cell": {"a": 4.989, "b": 5.591, "c": 13.292}, "sites": [["Sr", "4a", 0.2437, 0.1558, 0.3412], ["Cr", "4a", 0.1738, 0.8614, 0.5883], ["F", "4a", 0.0068, 0.1236, 0.5244], ["F", "4a", 0.0793, 0.3688, 0.8068], ["F", "4a", 0.0641, 0.1338, 0.9791], ["F", "4a", 0.1219, 0.9328, 0.1691], ["F", "4a", 0.159, 0.3955, 0.1555]], "relaxed_in": "r²SCAN+U (U = 1 eV on Cr)", "starting_structure": "a guess, made by putting other elements into another crystal's structure, and relaxing or resizing it with learned potentials"}, "values": {"filled_shells": {"Cr 3d": {"electrons_per_atom": 3.9, "centre_eV": -2.05, "lower_mark_eV": -5.3, "upper_mark_eV": -0.1}, "F 2p": {"electrons_per_atom": 5.7, "centre_eV": -3.59, "lower_mark_eV": -5.2, "upper_mark_eV": -2.3}}, "shares_within_0.3_eV_of_the_valence_band_top_percent": {"Cr 3d": 70, "F 2p": 26, "Sr 4d": 1, "the rest": 3}, "shares_within_0.3_eV_of_the_conduction_band_bottom_percent": {"Cr 3d": 76, "F 2p": 16, "Sr 4d": 1, "the rest": 7}, "shares_of_the_highest_filled_state_percent": {"Cr 3d": 67, "F 2p": 30, "the rest": 2}, "shares_of_the_lowest_empty_state_percent": {"Cr 3d": 76, "F 2p": 16, "Sr 4d": 1, "the rest": 8}}, "ground_state": {"method": "r²SCAN+U", "program": "our DFT code", "energy_above_hull_meV_per_atom": 0, "magnetic_order": "antiferromagnetic", "kind_of_order_is_decided_in_this_method": false}, "notes_on_the_results": {"notes": ["The remaining notes are on the crystal's structure and ground state.", "The magnetic order is undecided, since the lowest states are too close to rank with confidence.", "The gap depends on the order: in r²SCAN+U and on the same k-points, another state, with a net moment of 1.5 μB per formula unit, has a gap that is 0.31 eV narrower."]}, "run_times": {"this_property": ["Our DFT code, r²SCAN+U single point with density of states, 2 runs (28 atoms, 75 k-points, 550-point k-mesh for the density of states, spin-polarised): 4.8 to 5.0 min each on 16 vCPUs (AMD EPYC).", "Of these, the runs added for the analysis of the shells (methods run: r²SCAN+U) used 79 vCPU-minutes.", "Of these, the runs added for the analysis of the band edges (methods run: r²SCAN+U) used 76 vCPU-minutes.", "A calculation may also rest on runs that weren't added for it."]}}